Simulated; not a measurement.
{"formula": "Bi2PdZrO6", "space_group": "C2", "property": "point defect", "of": {"defect": "O vacancy", "site": ["O", "4c", 0.0894, 0.1953, 0.3003]}, "method": {"name": "r²SCAN supercell at one k-point, searched from several starting structures in PBEsol, corrected for its size, and set against HSE06's band edges", "program": "VASP 6.6.1, with our DFT code for the band edges and the permittivity, and pydefect 0.10.1 for the correction", "known_error": "Seven anion vacancies' levels were 0.6 eV from measured ones on average; formation energies were 0.5 eV off for Schottky and Frenkel pairs, nearly all in halides, and a like calculation of neutral oxygen vacancies was 0.8 eV off."}, "notes": ["Charges from +2 to 0 were calculated, in a supercell of 60 atoms whose images lie 10.0 Å apart. There, at one mean-value k-point, away from Γ, VASP relaxed nine defect structures with PBEsol, and then, with r²SCAN, the best at each charge that the defect held. A relaxation stops, often at its first step in the second functional, once it is predicted to gain under 4 meV more in the first or 8 meV in the second, and that gain is counted. One that runs out of steps may have up to 50 meV left. The size correction (after Kumagai and Oba) uses a static permittivity of 28 to 106 by axis. Of three sites it is on the one that is lowest at a charge of +2, by 0.06 and 1.36 eV in PBEsol. Its other charges were started only there, and on another site its levels may differ.", "The remaining notes are on the crystal's structure and ground state.", "In our tests on compounds of Rh, Ir, Pd, Pt or Au with oxygen or a halogen, the gap in r²SCAN was typically 30 to 50% narrower than HSE06's, which may itself be too wide."], "caution": "Some of these results are doubtful; see the notes after them.", "structure": {"cell": {"a": 10.788, "b": 5.558, "c": 5.013, "beta": 109.64}, "sites": [["Bi", "4c", 0.2418, 0, 0.7317], ["Pd", "2a", 0, 0.9525, 0], ["Zr", "2b", 0, 0.4407, 0.5], ["O", "4c", 0.0864, 0.6979, 0.3004], ["O", "4c", 0.0894, 0.1953, 0.3003], ["O", "4c", 0.181, 0.3901, 0.813]], "relaxed_in": "r²SCAN", "starting_structure": "a calculated one from the Alexandria database"}, "values": {"host_band_gap_eV": 2.62, "stable_charges": [2, 0], "further_charges_may_be_stable": true, "transition_levels": [{"charges": "+2/0", "above_valence_band_eV": 1.48, "below_conduction_band_eV": 1.14}], "formation_energy_with_fermi_level_at_valence_band_top_eV": {"+2": -1.17, "+1": 0.39, "0": 1.79}, "formation_energy_with_fermi_level_in_mid_gap_eV": 1.45, "growth_for_these_energies": {"favours_the_defect": "most", "chemical_potentials_from_elements_at_0_K_eV": {"O": -1.28}, "in_equilibrium_with": ["the phases into which the crystal would decompose, in its place", "elemental Pd", "solid Bi₂PdO₄ from the Materials Project", "solid Bi₂O₃ from the Materials Project"]}, "opposite_growth": {"chemical_potentials_from_elements_at_0_K_eV": {"O": -1.1}, "in_equilibrium_with": ["the phases into which the crystal would decompose, in its place", "O₂ gas at 1000 K and 1 bar"], "adds_to_formation_energy_eV": 0.18}, "capture_of_a_carrier": {"charge_before": 0, "captures": "hole", "zero_phonon_line_eV": 1.4, "relaxation_energy_eV": 0.89, "mean_phonon_energy_meV": 22, "huang_rhys_factor": 40.0, "classical_barrier_to_nonradiative_capture_eV": 0.08, "emission_peak_if_radiative_eV": null, "emission_width_at_300_K_eV": null}}, "ground_state": {"method": "r²SCAN", "program": "our DFT code", "energy_above_hull_meV_per_atom": 109, "magnetic_order": "none"}, "notes_on_the_results": {"notes": ["Aligned by the mean electrostatic potential, HSE06's valence-band top lies 0.71 eV below r²SCAN's, and its conduction-band bottom 0.50 eV above r²SCAN's, whose gap is 1.41 eV with the supercell's settings. These values leave out spin–orbit coupling, which narrows the ground state's gap by 0.09 eV. Unless it is said below, a deep level stays put while those edges move, so its depth changes by that edge's shift.", "The level (+2/0) takes more than one electron at once, but there the charge +1 lies 0.08 eV higher, so near that a negative U isn't shown.", "At a charge of +2, one O atom nearby moves 2.5 Å, into the empty site (so that the vacancy is then on that atom's site), and then has 1 Zr at 1.96 Å and 1 Pd at 1.97 Å. At a charge of 0, its nearest Pd (at first 2.01 Å away) moves about 0.35 Å inwards, and its nearest Zr (at first 2.11 Å away) moves about 0.2 Å outwards.", "These energies put the crystal 109 meV per atom above its competing phases of other formulas, so it is taken as level with them, which narrows the chemical potentials' range or fixes them.", "At a charge of 0 the defect can capture a hole from the valence-band top, which frees 1.40 eV. The atoms then move, by 6.1 amu^½ Å in mass-weighted distance, and give 0.89 eV to phonons, so the emission peaks at 0.52 eV. Of that relaxation, 0.22 eV is the correction for the cell's size, mostly for the ions' polarisation beyond it. The motion and its forces are only those within the cell. By the forces that set off that motion, the phonons' mean energy is 22 meV, and so the Huang–Rhys factor is 40. That makes the band 0.33 eV wide at half its height in the cold, and 0.52 eV at 300 K. The two states' parabolas cross 0.08 eV up, which is the classical barrier to capture without light. Any error in HSE06's gap passes into these energies. This capture is at the level (+1/0), 1.40 eV above the valence-band top and 1.21 eV below the conduction-band bottom. That isn't among the levels above, since the state at a charge of +1 misses being stable by 0.08 eV where it comes nearest. In that state, with one unpaired electron and 73% of the atoms' spin on one Pd, its nearest Pd (at first 2.01 Å away) moves about 0.05 Å outwards, and its nearest Zr (at first 2.11 Å away) moves about 0.25 Å outwards. Stiff modes rule the phonons' mean energy, so the Huang–Rhys factor is a lower bound. By these energies so much of what the capture frees goes to phonons that it would hardly give light, so its peak and width are only for information. The hole is taken from its band's edge, though by this method it first traps itself in this crystal, by perhaps 0.19 eV, which would lower the zero-phonon line by as much. In our tests in GaN, this method's emission peaks were 0.15 to 0.9 eV too low.", "No run was made at a negative charge, since the search stops where PBEsol shows no level of the defect's own for more electrons, so such a state isn't ruled out.", "O₂ is taken as no richer than at 1000 K and 1 bar, and all else is at 0 K. With the Fermi level less than 0.58 eV above the valence-band top its energy is below zero, so it would form until it had pushed the Fermi level back. No growth is in equilibrium with so unstable a crystal. Its own atoms' chemical potentials are on average 0.11 eV higher than those that are used, and one element's may be many times that, which would shift the formation energies, but not the levels.", "At a charge of +2 the vacancy has moved from the site that is named to a neighbouring one, which may be of another kind. Only the nearest neighbours are listed, so longer bonds may be left out. In such a compound of Bi and Pd, HSE06's gap may be too wide as well as too narrow, and the levels' depths err with it. The edges' error also passes into the formation energies of charged states, and of those with a shallow or localised carrier."]}, "run_times": {"this_property": ["Our DFT code, r²SCAN single point (10 atoms, 72 k-points): 8 s on 4 vCPUs (Intel Xeon).", "Our DFT code, HSE06 single point with band energies (10 atoms, 135 k-points, bands at 6 k-points): 1.9 min on 16 vCPUs (AMD EPYC).", "Our DFT code, r²SCAN single point with band energies (10 atoms, 135 k-points, bands at 4 k-points): 17 s on 4 vCPUs (Intel Xeon).", "Our DFT code, r²SCAN DFPT Γ-point phonons, permittivity and Born charges with their ground state (10 atoms, 120 k-points, further k-points of its own for the field's response): 79 s on 16 vCPUs (AMD EPYC).", "Our DFT code, r²SCAN DFPT Γ-point phonons with their ground state (10 atoms, 480 k-points): 2.1 min on 16 vCPUs (Intel Xeon).", "pydefect, finite-size charge corrections, 10 runs: 2 to 4 s each on 4 vCPUs (AMD EPYC), summing to 26 s.", "Its runs, timed or not, include those on the perfect crystal, and any on an element, but not those behind its hull of competing phases."]}}